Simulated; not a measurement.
{"formula": "Li2La2Sb2S", "space_group": "I4/mmm", "property": "relaxed structure and formation energy", "method": {"name": "r²SCAN+rVV10", "program": "dft"}, "notes": ["A learned potential took the relaxation's first steps, and DFT finished it. No distortion of lower symmetry was looked for, except any that an order of spins or orbitals brings, so the crystal may be unstable against one.", "The hull is built from a list of measured and predicted phases of these elements, in the same method. Most of those were relaxed by a learned potential and then loosely by DFT, which in a few left the potential's cell as it was.", "The formation energy is relative to bcc Li, double hcp La, rhombohedral Sb and orthorhombic S₈.", "Our list of phases has no other structure of this formula, so none was compared."], "caution": "Some of these results are doubtful; see the notes after them.", "values": {"formation_energy_eV_per_atom": -1.439, "energy_above_hull_meV_per_atom": 77, "cohesive_energy_eV_per_atom": 4.35, "band_gap_eV": 0.09, "gap_is_direct": true, "least_direct_gap_eV": 0.09, "density_g_per_cm3": 4.99, "volume_Å3_per_atom": 26.99, "magnetic_order": "none", "formation_energy_with_spin_orbit_eV_per_atom": -1.442, "band_gap_with_spin_orbit_eV": 0.0, "states_at_fermi_level_with_spin_orbit_per_eV_per_atom": 0.01, "dimensions_of_bonding": 3, "is_polar": false, "nearest_neighbours_Å": {"Li–S": 2.33, "La–S": 2.85, "La–Sb": 3.3}, "neighbours": {"Li": "2 S at 2.33 Å (180° apart), 4 Li at 3.29 Å and 4 Sb at 3.46 Å", "La": "1 S at 2.85 Å and 5 Sb (4 at 3.30 and 1 at 3.33 Å)", "Sb": "5 La (4 at 3.30 and 1 at 3.33 Å) and 4 Li at 3.46 Å", "S": "4 Li at 2.33 Å and 2 La at 2.85 Å [SLi₄La₂ octahedron]"}, "shortest_distances_of_other_pairs_Å": {"Li–La": 3.68}, "lowest_mixture_of_other_formulas": [{"formula": "LaSb", "space_group": "Fm-3m", "share_of_atoms": 0.571, "formation_energy_eV_per_atom": -1.52, "structure_is_from": "the Materials Project"}, {"formula": "Li2S", "space_group": "Fm-3m", "share_of_atoms": 0.429, "formation_energy_eV_per_atom": -1.511, "structure_is_from": "the Materials Project"}], "energy_above_that_mixture_meV_per_atom": 77}, "structure": {"cell": {"a": 4.65, "c": 17.472}, "sites": [["Li", "4c", 0, 0.5, 0], ["La", "4e", 0, 0, 0.163], ["Sb", "4e", 0, 0, 0.3537], ["S", "2a", 0, 0, 0]], "relaxed_in": "r²SCAN+rVV10", "before_relaxation": {"source": "a calculated one from the Alexandria database", "space_group": "I4/mmm", "cell": {"a": 4.671, "c": 17.468}, "sites": [["Li", "4c", 0, 0.5, 0], ["La", "4e", 0, 0, 0.1627], ["Sb", "4e", 0, 0, 0.3543], ["S", "2a", 0, 0, 0]]}}, "notes_on_the_results": {"notes": ["The values with spin–orbit coupling rest on a further run, with no atom moved. All the others leave it out. The states at the Fermi level that it has with the coupling are averaged over about 0.1 eV, and the mesh of k-points doesn't resolve so few.", "With a gap as narrow as this crystal's, r²SCAN+rVV10 can put the wrong valley lowest, as it does in Ge.", "No moments survive from a start with parallel spins.", "The band gap is direct, at Γ. The conduction bands are as low at the zone-boundary point k = (0, 0, 1), to within 0.01 eV. Here k is in the reciprocal axes of the conventional cell.", "With spin–orbit coupling it has no gap, as the valence and conduction bands touch.", "In r²SCAN+rVV10, a gap as narrow as this crystal's is often half the real one, or less."], "on_the_method": {"known_error": "On compounds with a large volume per atom in our tests, it missed measured formation enthalpies by 0.06 eV per atom and volumes by 1.7% on average. Its competing phases and elements may have used any of our builds. Put on one zero, their energies agreed within 0.13 meV per atom in nine of ten, but about one magnetic run in fifty ended in another state."}}, "run_times": {"relaxation_and_ground_state": ["The learned potential PET-MAD, first guess at the structure, which DFT may not use (7 atoms): 16 s on 4 vCPUs (AMD EPYC).", "r²SCAN+rVV10 single point, 5 runs (7 atoms): from 7 s (147 k-points) to 10 s (243 k-points, spin-polarised, light settings) on 4 vCPUs (Intel Xeon), summing to 45 s.", "r²SCAN+rVV10 relaxation (7 atoms, 100 k-points, 6 steps): 18 s on 4 vCPUs (Intel Xeon).", "r²SCAN+rVV10 relaxation (7 atoms, 243 k-points, 2 steps): 6 s on 16 vCPUs (Intel Xeon).", "r²SCAN+rVV10 single point with band energies (7 atoms, 243 k-points, bands at 127 k-points): 11 s on 16 vCPUs (Intel Xeon).", "r²SCAN+rVV10 single point with band energies (7 atoms, 243 k-points, bands at 12 k-points): 12 s on 4 vCPUs (Intel Xeon).", "r²SCAN+rVV10+SOC single point with band energies (7 atoms, 147 k-points, bands at 9 k-points): 12 s on 16 vCPUs (Intel Xeon).", "r²SCAN+rVV10+SOC single point with density of states (7 atoms, 147 k-points, 1,176-point k-mesh for the density of states): 52 s on 16 vCPUs (Intel Xeon).", "Together these used 28 vCPU-minutes."]}}